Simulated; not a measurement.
{"formula": "C16H32Co3N6O16S2", "space_group": "P-1", "property": "orbital make-up of the electronic states", "method": {"name": "r²SCAN+rVV10, with Löwdin's projections of the states", "program": "our DFT code", "known_error": "In our tests on 61 crystals, our DFT code and VASP agreed within 0.05 eV on a centre and 1 point on a share nine times in ten, but another choice of orbitals often changes a share by 10 to 60% of itself, and typically moves a centre by 0.1 eV, or by 0.3 for an early metal's d and 0.7 for a metal's p."}, "notes": ["Our DFT code projects the states on free atoms' orbitals, made orthogonal by Löwdin's method, and our own script averages over energy, so counts and shares are approximate.", "A shell's centre is the mean energy of the middle 80% of its filled states, over all its element's atoms, and its marks are the means around their 10% and 90% points. Its count includes its share of the bonds, so a formally empty shell has one too.", "Energies are from the valence-band top, and states are counted down to −12 eV. A shell may have gaps between its marks, so its centre is a mean and needn't be a level. Weight in a distant band can pull a mark far out, and the centre too.", "The shares of the highest filled and the lowest empty state are means over any states that are degenerate with them. Those within 0.3 eV can differ, since a flatter band nearby can outweigh that state.", "The rest of the states lies in shells that aren't named, such as most elements' outer s, or in no orbital, as between the atoms. Most metals' empty p shells aren't projected on, so their neighbours' counts and shares take in part of that weight.", "The remaining notes are on the crystal's structure and ground state.", "Without a U, the gap in r²SCAN+rVV10 of a compound with moments on an open d shell can be several times too narrow.", "r²SCAN+rVV10 can choose the wrong magnetic order, or give one to a crystal that really has none."], "caution": "Some of these results are doubtful; see the notes after them.", "structure": {"cell": {"a": 8.357, "b": 9.281, "c": 9.411, "alpha": 71.82, "beta": 64.48, "gamma": 89.43}, "sites": [["N", "2i", 0.0834, 0.7428, 0.6596], ["N", "2i", 0.2187, 0.883, 0.8303], ["N", "2i", 0.2313, 0.0929, 0.9948], ["H", "2i", -0.0127, 0.9462, 0.691], ["H", "2i", 0.0213, 0.2878, 0.3609], ["H", "2i", 0.0556, 0.5379, 0.845], ["H", "2i", 0.0846, 0.3312, 0.0836], ["H", "2i", 0.1487, 0.6624, 1.0082], ["H", "2i", 0.1475, 0.9631, 0.4852], ["H", "2i", 0.194, 0.7088, 0.5761], ["H", "2i", 0.2423, 0.2039, 0.9884], ["H", "2i", 0.2346, 0.0272, 0.1031], ["H", "2i", 0.2865, 0.0784, 0.6145], ["H", "2i", 0.318, 0.6786, 0.8059], ["H", "2i", 0.3583, 0.8377, 0.974], ["H", "2i", 0.3837, 0.9141, 0.5764], ["H", "2i", 0.3997, 0.1623, 0.7379], ["H", "2i", 0.4989, 0.8981, 0.7559], ["H", "2i", 0.5158, 0.1081, 0.8583], ["Co", "1a", 0, 0, 0], ["Co", "2i", 0.3085, 0.4828, 0.3298], ["C", "2i", 0.0509, 0.6581, 0.8341], ["C", "2i", 0.1124, 0.9115, 0.6175], ["C", "2i", 0.1902, 0.7145, 0.8743], ["C", "2i", 0.2621, 0.954, 0.6518], ["C", "2i", 0.3768, 0.9182, 0.853], ["C", "2i", 0.3928, 0.0796, 0.8526], ["C", "2i", 0.4356, 0.4319, 0.0152], ["C", "2i", 0.4586, 0.5705, 0.5158], ["O", "2i", 0.0487, 0.2003, 0.7972], ["O", "2i", 0.1059, 0.3095, 0.5084], ["O", "2i", 0.1093, 0.5944, 0.2797], ["O", "2i", 0.1769, 0.8439, 0.2903], ["O", "2i", 0.3155, 0.369, 0.1622], ["O", "2i", 0.3378, 0.6063, 0.4694], ["O", "2i", 0.461, 0.3958, 0.8895], ["O", "2i", 0.4848, 0.3611, 0.4163], ["S", "2i", 0.0358, 0.7332, 0.3145]], "relaxed_in": "r²SCAN+rVV10", "starting_structure": "a measured one from the Crystallography Open Database"}, "values": {"filled_shells": {"N 2p": {"electrons_per_atom": 3.6, "centre_eV": -6.39, "lower_mark_eV": -10.1, "upper_mark_eV": -2.2}, "H 1s": {"electrons_per_atom": 0.6, "centre_eV": -6.49, "lower_mark_eV": -10.4, "upper_mark_eV": -3.5}, "Co 3d": {"electrons_per_atom": 7.2, "centre_eV": -1.81, "lower_mark_eV": -4.7, "upper_mark_eV": -0.1}, "C 2p": {"electrons_per_atom": 2.5, "centre_eV": -6.34, "lower_mark_eV": -9.3, "upper_mark_eV": -3.8}, "O 2p": {"electrons_per_atom": 4.8, "centre_eV": -4.66, "lower_mark_eV": -8.5, "upper_mark_eV": -1.9}, "S 3p": {"electrons_per_atom": 1.2, "centre_eV": -7.59, "lower_mark_eV": -8.6, "upper_mark_eV": -4.8}}, "shares_within_0.3_eV_of_the_valence_band_top_percent": {"Co 3d": 83, "O 2p": 7, "N 2p": 6, "C 2p": 1, "H 1s": 1, "the rest": 2}, "shares_within_0.3_eV_of_the_conduction_band_bottom_percent": {"Co 3d": 90, "O 2p": 5, "C 2p": 3, "the rest": 2}, "shares_of_the_highest_filled_state_percent": {"Co 3d": 87, "O 2p": 10, "N 2p": 1, "C 2p": 1, "the rest": 1}, "shares_of_the_lowest_empty_state_percent": {"Co 3d": 88, "O 2p": 6, "C 2p": 4, "the rest": 2}}, "ground_state": {"method": "r²SCAN+rVV10", "program": "our DFT code", "energy_above_hull_meV_per_atom": 156, "magnetic_order": "antiferromagnetic"}, "notes_on_the_results": {"notes": ["What a shell has below the lowest energy that is counted, as in the 2s bands of N, O and F, is left out, so its count can be short. That limit may run through a band here, so the marks and centres of N 2p and H 1s may depend on it."]}, "run_times": {"this_property": ["Our DFT code, r²SCAN+rVV10 single point with density of states (150 atoms, 36 k-points, 224-point k-mesh for the density of states, spin-polarised): 63 min on 16 vCPUs (AMD EPYC)."]}}